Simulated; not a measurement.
{"material": "amorphous Si₅₀K₂₉Na₂₁ oxide", "nominal_atomic_percent": {"K": 12.89, "Na": 9.33, "O": 55.56, "Si": 22.22}, "how_its_cells_were_made": "The learned potential PET-MAD-S 1.6 cooled 6 melts of about 99 atoms (starting temperature 3500 to 4200 K) at 76 to 92 K/ps, with its pressure corrected to DFT's, to 45% of their starting temperature, and then to 300 K in a few ps. VASP, in r²SCAN+rVV10 without spin, then relaxed each glass's atoms and volume at 0 K. Springs kept the hot anions from pairing. So fast a quench leaves more disorder than a real glass has, and the composition may really crystallise or unmix.", "cell": "Number 4 of 6. One cell's values scatter about the glass's.", "atoms_in_the_cell": {"K": 13, "Na": 9, "O": 55, "Si": 22}, "structure": {"method": "A learned potential's quench, last relaxed in r²SCAN+rVV10 by our DFT code.", "cubic_cell_side_angstrom": 11.694, "positions_angstrom": {"K": [[7.76, 4.12, 2.2], [9.46, 8.12, 2.63], [2.25, 0.39, 8.1], [0.57, 1.0, 4.98], [6.35, 0.03, 4.38], [0.68, 5.51, 10.51], [1.27, 2.56, 0.74], [11.44, 2.79, 7.71], [0.49, 9.48, 7.77], [9.99, 8.03, 10.8], [7.24, 3.5, 8.38], [5.19, 6.33, 4.2], [4.57, 1.38, 11.16]], "Na": [[10.05, 6.81, 6.57], [11.47, 9.77, 4.73], [1.02, 7.51, 1.68], [6.79, 0.53, 7.81], [7.24, 9.34, 10.06], [2.5, 7.55, 8.63], [9.94, 2.33, 10.96], [4.77, 4.82, 0.91], [8.34, 3.72, 5.54]], "O": [[2.78, 8.87, 0.14], [4.68, 9.83, 5.87], [5.49, 6.92, 11.14], [6.58, 6.29, 8.81], [10.76, 6.51, 1.03], [2.14, 4.82, 7.12], [10.64, 10.53, 2.79], [1.51, 11.1, 2.37], [10.4, 3.0, 5.14], [6.4, 6.31, 1.83], [11.43, 0.28, 0.62], [5.44, 4.37, 10.23], [1.03, 3.64, 3.93], [8.72, 10.62, 8.2], [3.14, 9.64, 8.77], [10.98, 0.22, 7.47], [10.47, 11.17, 9.99], [0.06, 6.18, 8.06], [3.89, 5.89, 9.27], [3.75, 10.89, 3.77], [5.0, 9.92, 10.71], [10.52, 4.92, 3.22], [7.26, 9.86, 6.21], [10.63, 3.84, 0.74], [4.84, 0.12, 8.91], [3.16, 1.4, 2.32], [0.31, 9.43, 0.72], [3.67, 3.26, 8.5], [7.66, 8.25, 0.3], [2.2, 2.28, 6.48], [1.94, 10.4, 5.7], [1.65, 7.19, 6.19], [4.4, 3.91, 6.08], [5.19, 8.63, 1.32], [5.73, 9.42, 8.31], [0.55, 7.89, 3.81], [3.94, 10.96, 1.16], [6.08, 7.54, 6.52], [1.37, 10.87, 10.55], [2.91, 3.99, 11.01], [11.61, 5.31, 5.6], [8.1, 5.66, 6.76], [2.43, 5.98, 3.95], [1.1, 5.1, 1.81], [6.47, 4.12, 4.42], [9.9, 9.1, 6.17], [8.22, 8.08, 7.92], [8.96, 1.47, 8.92], [3.37, 3.95, 2.68], [4.76, 2.13, 4.18], [0.86, 8.18, 10.16], [6.49, 2.14, 6.22], [5.41, 2.71, 1.59], [3.15, 8.38, 4.4], [0.35, 1.64, 10.14]], "Si": [[3.26, 9.9, 5.01], [5.61, 3.09, 5.27], [0.07, 0.19, 10.69], [3.06, 11.48, 2.42], [11.24, 4.15, 4.49], [0.03, 10.75, 1.7], [7.27, 6.81, 7.42], [9.83, 0.15, 8.57], [1.37, 9.31, 11.11], [11.06, 5.08, 1.64], [4.53, 10.28, 9.13], [8.65, 9.46, 7.05], [4.24, 9.54, 0.4], [5.43, 6.0, 9.87], [1.99, 4.67, 3.12], [3.08, 3.48, 6.94], [3.79, 4.25, 9.75], [6.35, 7.52, 0.8], [1.84, 7.41, 4.56], [5.85, 9.15, 6.72], [4.29, 2.56, 2.69], [0.93, 5.82, 6.8]]}}, "density": {"method": "The volume that VASP's r²SCAN+rVV10 gave after the learned potential's quench.", "known_error": "It was 4% from the measured density (root mean square) in 45 oxide glasses and dense films.", "g_per_cm3": 2.3}, "thermal_conductivity": {"method": "Calculated by the harmonic theory of Allen and Feldman, in r²SCAN+rVV10 without spin, by our plane-wave PAW DFT code. That relaxed the cell's atoms again at its volume, to 0.003 eV/Å, and found its force constants by perturbation theory, at 500 eV and Γ. They were interpolated to 4×4×4 wavevectors, with the long-ranged forces of the Born charges. A mode's diffusivity sums its couplings to the others by the heat flux, and we gave that sum's delta function a Gaussian's standard deviation of 1.1 meV, which is four spacings of the lower half of the modes. The modes have Bose–Einstein statistics, and the structure is frozen at every temperature. Anharmonicity, the long free paths of sound waves, any electrons' heat and a film's interfaces are left out.", "known_error": "It usually reads low, and it failed its check on films. For about 55 bulk oxide glasses at room temperature, it gave a median 0.8 of the measured value, and 0.65 to 1.1 for eight in ten. About a quarter of those were measured as diffusivities, which we multiplied by our own heat capacities. For 19 oxide and nitride films the median was 0.8 too, but that range was 0.5 to 1.6, and it predicted the changes between one laboratory's films no better than assuming none. In–Zn and In–Ga–Zn oxides read 0.45 to 0.75, and no oxide of Hf or Zr could be checked. Other temperatures are nearly unchecked, and the cold values can be much lower still, as Si₃N₄'s was at 100 K.", "at_300_k_w_per_m_k": 0.548, "along_x_y_and_z_at_300_k_w_per_m_k": [0.522, 0.534, 0.587], "by_temperature_w_per_m_k": {"100 K": 0.348, "150 K": 0.432, "200 K": 0.485, "250 K": 0.521, "300 K": 0.548, "400 K": 0.585, "500 K": 0.608, "600 K": 0.623}}, "dielectric_response": {"method": "Perturbation theory in r²SCAN+rVV10 by our DFT code, on a shifted 2×2×2 mesh, with the ions' part from the harmonic modes at Γ. One soft mode can dominate that part in a cell.", "known_error": "These weren't themselves checked against measurements. In 356 oxide cells both constants were a median 2% above those of a method in VASP, whose static constant erred by about 25% against measured oxides. That one was 1.6 to 1.8 times too high for five of nine films with much La or Zr, and only 0.4 to 0.6 of the four highest measured constants, those of Nb₂O₅, SrTa₂O₆, LaLuO₃ and a bismuth borate.", "electronic_dielectric_constant": 2.19, "static_dielectric_constant": 6.44, "mean_born_charges_e": {"K": 1.15, "Na": 1.03, "O": -1.59, "Si": 2.89}}, "run_times": ["r²SCAN+rVV10 relaxation, perturbation theory with a field and Allen–Feldman sums in our DFT code (99 atoms): 500 s on 16 vCPUs (AMD EPYC)."]}